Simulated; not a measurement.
{"formula": "SrSn3O4", "space_group": "P-62c", "property": "phonon spectrum", "method": {"name": "harmonic phonons by finite displacements in r²SCAN", "program": "Our DFT code for the forces and phonopy 4.13 for the interpolation, with our own scripts for the force constants and sums", "known_error": "In our tests of r²SCAN, 11 of 136 crystals with a measured structure had an imaginary mode, and in 7 crystals whose lowest mode was at 20i to 73i cm⁻¹, VASP's lay within 9 cm⁻¹ of it."}, "notes": ["The force constants are from frozen waves at 4 distinct wavevectors, on a superlattice that is at least 11 Å across.", "The LO–TO splitting is from Born charges and ε∞ found by perturbation theory in our DFT code with r²SCAN.", "The zone's boundary is listed only where a wave doubles the cell.", "The dispersion's lines are in the reciprocal axes of the conventional cell, and run from Γ up to the wave that doubles the primitive cell. A point with * is interpolated, which is least sure for the lowest branches, and can make a real mode imaginary. At ζ = 0 the longitudinal modes have their shift for that direction.", "A negative frequency is an imaginary one.", "The values leave out spin–orbit coupling.", "The remaining notes are on the crystal's structure and ground state.", "The gap in r²SCAN is typically 20 to 30% too narrow, by our tests."], "caution": "Some of these results are doubtful; see the notes after them.", "structure": {"cell": {"a": 7.501, "c": 5.97}, "sites": [["Sr", "2c", "1/3", "2/3", 0.25], ["Sn", "6h", 0.3423, 0.1632, 0.25], ["O", "2d", "2/3", "1/3", 0.25], ["O", "6g", 0.3898, 0, 0]], "relaxed_in": "r²SCAN", "starting_structure": "a calculated one, made by putting other elements into a structure from the Materials Project or the Crystallography Open Database and relaxing it with the learned potential PET-OMat"}, "values": {"has_imaginary_modes": true, "most_imaginary_frequency_cm-1": -97, "most_imaginary_at": "Γ", "highest_frequency_cm-1": 651, "optical_frequencies_at_gamma_cm-1": [-97, 52, 68, 68, 69, 69, 91, 92, 101, 101, 104, 104, 115, 131, 131, 133, 133, 153, 155, 155, 157, 157, 186, 196, 201, 257, 257, 257, 314, 349, 349, 393, 396, 396, 397, 479, 479, 532, 536, 536, 539, 539, 639, 648, 648], "frequencies_at_zone_boundary_cm-1": {"M": [-67, -20, 28, 52, 54, 58, 60, 69, 72, 91, 93, 100, 102, 104, 104, 113, 124, 131, 132, 133, 140, 146, 148, 157, 158, 195, 195, 226, 243, 254, 288, 295, 352, 369, 381, 390, 400, 421, 480, 519, 531, 536, 537, 543, 582, 638, 644, 651], "L": [14, 14, 70, 70, 75, 75, 80, 80, 89, 89, 96, 96, 111, 111, 125, 125, 131, 131, 136, 136, 142, 142, 175, 175, 182, 182, 213, 213, 227, 227, 273, 273, 369, 369, 378, 378, 409, 409, 495, 495, 501, 501, 602, 602, 608, 608, 628, 628], "A": [24, 24, 61, 61, 61, 61, 85, 85, 85, 85, 89, 89, 122, 122, 124, 124, 124, 124, 140, 140, 140, 140, 180, 180, 193, 193, 207, 207, 207, 207, 283, 283, 380, 380, 380, 380, 405, 405, 494, 494, 494, 494, 607, 607, 607, 607, 637, 637]}, "dispersion_cm-1": {"(ζ, 0, 0)": {"ζ = 0": [-97, 0, 0, 0, 52, 68, 69, 69, 69, 91, 92, 101, 103, 104, 110, 115, 131, 131, 133, 138, 153, 155, 155, 157, 165, 186, 196, 201, 257, 257, 276, 314, 349, 349, 393, 396, 397, 411, 479, 532, 536, 536, 538, 539, 571, 639, 648, 649], "ζ = 1/4*": [-87, 17, 31, 36, 40, 61, 64, 66, 72, 92, 93, 102, 104, 106, 113, 114, 129, 131, 134, 135, 139, 151, 153, 156, 159, 191, 196, 214, 251, 256, 280, 307, 351, 357, 391, 392, 398, 415, 480, 528, 532, 536, 536, 541, 577, 637, 647, 650], "ζ = 1/2": [-67, -20, 28, 52, 54, 58, 60, 69, 72, 91, 93, 100, 102, 104, 104, 113, 124, 131, 132, 133, 140, 146, 148, 157, 158, 195, 195, 226, 243, 254, 288, 295, 352, 369, 381, 390, 400, 421, 480, 519, 531, 536, 537, 543, 582, 638, 644, 651]}, "(ζ, ζ, 0)": {"ζ = 0": [-97, 0, 0, 0, 52, 68, 69, 69, 69, 91, 92, 101, 103, 104, 110, 115, 131, 131, 133, 138, 153, 155, 155, 157, 165, 186, 196, 201, 257, 257, 276, 314, 349, 349, 393, 396, 397, 411, 479, 532, 536, 536, 538, 539, 571, 639, 648, 649], "ζ = 1/3*": [-47, -47, 30, 50, 50, 53, 71, 71, 77, 90, 90, 96, 96, 102, 106, 120, 120, 130, 130, 134, 143, 143, 147, 157, 160, 195, 195, 235, 235, 254, 291, 291, 354, 374, 374, 394, 394, 425, 478, 530, 533, 533, 537, 537, 582, 641, 644, 644], "ζ = 1/2": [-67, -20, 28, 52, 54, 58, 60, 69, 72, 91, 93, 100, 102, 104, 104, 113, 124, 131, 132, 133, 140, 146, 148, 157, 158, 195, 195, 226, 243, 254, 288, 295, 352, 369, 381, 390, 400, 421, 480, 519, 531, 536, 537, 543, 582, 638, 644, 651]}, "(0, 0, ζ)": {"ζ = 0": [-96, 0, 0, 0, 52, 68, 68, 69, 69, 91, 101, 101, 104, 104, 115, 119, 131, 131, 133, 133, 153, 155, 155, 157, 157, 186, 196, 201, 257, 257, 302, 314, 349, 349, 393, 396, 396, 397, 479, 479, 536, 536, 539, 539, 632, 639, 648, 648], "ζ = 1/4*": [-66, 32, 32, 58, 72, 72, 72, 80, 83, 83, 98, 98, 103, 103, 110, 129, 129, 131, 135, 135, 145, 150, 150, 173, 173, 189, 195, 203, 240, 240, 294, 298, 362, 362, 392, 392, 398, 402, 483, 483, 511, 511, 572, 572, 634, 636, 636, 639], "ζ = 1/2": [24, 24, 61, 61, 61, 61, 85, 85, 85, 85, 89, 89, 122, 122, 124, 124, 124, 124, 140, 140, 140, 140, 180, 180, 193, 193, 207, 207, 207, 207, 283, 283, 380, 380, 380, 380, 405, 405, 494, 494, 494, 494, 607, 607, 607, 607, 637, 637]}}, "density_of_states": {"bin_width_cm-1": 40, "percent_of_modes": [3, 10, 17, 17, 7, 4, 4, 2, 1, 7, 4, 0, 6, 3, 3, 6, 2], "percent_imaginary": 2.0}, "mean_frequency_cm-1": null, "zero_point_energy_meV_per_atom": null, "vibrational_entropy_J_per_K_mol_atoms": null, "isochoric_heat_capacity_J_per_K_mol_atoms": null}, "ground_state": {"method": "r²SCAN", "program": "our DFT code", "energy_above_hull_meV_per_atom": 72, "magnetic_order": "none"}, "notes_on_the_results": {"notes": ["There are imaginary modes at 2 of the 4 wavevectors that were calculated. The lowest calculated mode is 97i cm⁻¹ at Γ. It has 95% of its kinetic energy on O. O moves furthest. So the crystal would distort at 0 K, unless zero-point motion prevents it. Heat can make such a structure stable, which harmonic phonons can't show.", "The optical frequencies at Γ are without the shift of the longitudinal modes, which takes none above the highest.", "The sums over the modes don't count as values, since they need every mode to be real. With every imaginary mode, which is 2.0% of all, taken as a real one of the same size, the sums over the zone give a mean frequency of 254 cm⁻¹, a zero-point energy of 47.3 meV per atom, and at 298 K an entropy of 30.0 and a heat capacity of 21.2 J/(K·mol of atoms). The lowest gap in the spectrum runs from 257 to 271 cm⁻¹."]}, "run_times": {"this_property": ["Our DFT code, r²SCAN single point (16 atoms, 96 k-points): 21 s on 4 vCPUs (AMD EPYC).", "Our DFT code, r²SCAN single point, 43 runs: from 12 s (16 atoms, 96 k-points) to 47 s (32 atoms, 48 k-points) on 16 vCPUs (AMD EPYC), summing to 20 min.", "Our DFT code, r²SCAN DFPT permittivity and Born charges with their ground state (16 atoms, 80 k-points, further k-points of its own for the field's response): 32 s on 16 vCPUs (AMD EPYC).", "phonopy, phonon spectrum and thermal properties from given force constants (16 atoms): 3 s on 4 vCPUs (AMD EPYC).", "phonopy, phonon density of states from given force constants (16 atoms): 2 s on 4 vCPUs (AMD EPYC).", "phonopy, phonon dispersion from given force constants (16 atoms): 2 s on 4 vCPUs (AMD EPYC).", "Together these used 5.5 vCPU-hours."]}}